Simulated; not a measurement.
{"formula": "MgTiMoO6", "space_group": "P4_2nm", "property": "Pockels effect", "method": {"name": "r²SCAN perturbation theory for χ⁽²⁾, the Raman tensors, the Born charges and the vibrations at Γ, in a clamped cell at 0 K and at low optical frequency", "program": "The DFT code, with our own scripts for combining those by Veithen, Gonze and Ghosez's formula", "known_error": "In our tests of χ⁽²⁾, from which the electrons' part follows, on 17 crystals with gaps over 1.5 eV in r²SCAN, a main entry was typically 15% from the one measured with infrared light and at worst 3 times it, in NaNO₂, and small entries were far rougher."}, "notes": ["The electrons' response keeps r²SCAN's own gap, which is about 1.7 eV on its k-mesh, though a mesh can miss the band edges. The electrons' part of r doesn't rest on the vibrations, and is given for its own best directions.", "The remaining notes are on the crystal's structure and ground state.", "The gap in r²SCAN is typically 20 to 30% too narrow, by our tests."], "structure": {"cell": {"a": 4.651, "c": 8.913}, "sites": [["Mg", "2a", 0, 0, 0], ["Ti", "2a", 0, 0, 0.3303], ["Mo", "2a", 0, 0, 0.6665], ["O", "4c", 0.1876, 0.1876, 0.5017], ["O", "4c", 0.2017, 0.2017, 0.8175], ["O", "4c", 0.2065, 0.2065, 0.1747]], "relaxed_in": "r²SCAN", "starting_structure": "a calculated one from the Alexandria database"}, "values": {"largest_r_pm_per_V": null, "largest_n3r_pm_per_V": null, "largest_n3r_over_the_permittivity_along_the_field_pm_per_V": null, "largest_electrons_part_pm_per_V": 0.98, "refractive_indices_for_light_polarised": {"across c": 2.543, "along c": 2.617}}, "ground_state": {"method": "r²SCAN", "program": "dft", "energy_above_hull_meV_per_atom": 78, "magnetic_order": "none"}, "notes_on_the_results": {"notes": ["No r is given. A vibration at Γ is imaginary, at 179i cm⁻¹, so in r²SCAN the crystal would distort, unless zero-point motion or heat holds it. The ions' response is given only at a minimum. That vibration's kinetic energy is 46% Ti, 40% Mo and 13% O. Moving the atoms along the vibration at 179i cm⁻¹ would lower the space group to Cm or Pc, or further, depending on how its components are combined."]}, "run_times": {"this_property": ["r²SCAN DFPT Raman tensors and χ⁽²⁾ with their ground state (18 atoms, 75 k-points, further k-points of its own for the field's response): 38 s on 16 vCPUs (Intel Xeon).", "r²SCAN DFPT Γ-point phonons, permittivity and Born charges with their ground state (18 atoms, 72 k-points, further k-points of its own for the field's response): 94 s on 16 vCPUs (Intel Xeon).", "Together these used 35 vCPU-minutes."]}}